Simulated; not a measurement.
{"material": "β-Al₀.₇₅Ga₁.₂₅O₃/β-Ga₂O₃ on β-Al₀.₇₅Ga₁.₂₅O₃(−201)", "family": "junctions of β-Ga₂O₃'s alloys", "design": {"substrate": "beta-Al0.75Ga1.25O3", "face": "-201", "first": "beta-Al0.75Ga1.25O3", "second": "beta-Ga2O3"}, "junction": "β-Al₀.₇₅Ga₁.₂₅O₃/β-Ga₂O₃ on β-Al₀.₇₅Ga₁.₂₅O₃(−201)", "structure": "β-gallia", "substrate": "β-Al₀.₇₅Ga₁.₂₅O₃", "face": "(−201)", "method": {"program": "dft", "version": "0.2.0 for most permittivities and relaxations of superlattices", "settings": "PAW at 520 eV. Each layer is relaxed in r²SCAN as a strained bulk crystal. Its band edges are those of a dielectric-dependent hybrid, which is PBE0 with its share of exact exchange set once to the inverse of the layer's electronic permittivity in r²SCAN. r²SCAN adds the shifts from a finer k-mesh and from spin–orbit coupling. The potentials at the atoms of an r²SCAN superlattice line up the two layers, whose middles are held while the interfaces relax, and the barriers are the mean of its two interfaces'."}, "check_against_measurements": {"summary": "The barrier for electrons was compared with 10 measured junctions of β-(Al,Ga)₂O₃ on β-Ga₂O₃ (Bhuiyan et al., 2020, 2021 and 2023; Wakabayashi et al., 2018), each a valence offset from photoemission plus measured gaps, with up to 52% Al, which was rounded to eighths. Its mean error was 0.07 eV in a value and 0.12 eV in a change between two junctions, but nine of the ten come from one laboratory and are uncertain by 0.15 to 0.2 eV, and four are on (100), which isn't offered here since its calculated value depends by up to 0.2 eV on where the alloy's cell is cut. The barrier for holes, on which the type of alignment rests, failed its check, and the face's effect, alloys with In or more Al, other substrates and the gaps are unchecked.", "properties": {"barrier for electrons": {"bar": "met", "least_change_taken_as_resolved": "0.2 eV"}}, "failed": {"barrier for holes": "an error in a change of 0.133 eV, against a bar of 0.06 and 0.125 for predicting no change"}}, "warnings": "An alloy is one small ordered cell, the interfaces are undoped, and the atoms don't vibrate. Whether a layer could be grown, or would relax its strain, separate or take another structure, is untested.", "definitions": "The barrier for electrons is the second layer's conduction edge less the first's, and that for holes is the first's valence edge less the second's. Of the four methods, the last is the result, and the only one that the check against measurements speaks of. The substrate only sets the lattice in the plane. Strain is positive under tension, against a lattice that in an alloy is interpolated linearly between calculated ones.", "barriers_from_the_first_layer_into_the_second_eV": {"r²SCAN": {"electrons": -0.54, "holes": 0.019}, "HSE06": {"electrons": -0.506, "holes": 0.014}, "dielectric-dependent hybrid": {"electrons": -0.597, "holes": -0.139}, "that hybrid with spin–orbit coupling": {"electrons": -0.597, "holes": -0.139}}, "calculated_alignment": "straddling (type I)", "layers": [{"material": "β-Al₀.₇₅Ga₁.₂₅O₃", "is_an_ordered_model_of_an_alloy": true, "strains_along_the_cell_vectors_in_the_plane_percent": [0.0, 0.0], "principal_strains_in_the_plane_percent": [-0.0, 0.0], "strain_along_the_growth_percent": -0.1, "mean_bonds_A": {"Al–O": 1.936, "Ga–O": 1.988, "Ga–O in tetrahedra": 1.843}, "electronic_permittivity_r2scan": 3.45, "share_of_exact_exchange": 0.29, "orbitals_of_the_edges_r2scan": {"valence": {"O 2p": 0.985, "Ga 4p": 0.005}, "conduction": {"O 2s": 0.309, "O 2p": 0.052, "Al 3s": 0.131, "Ga 4s": 0.496, "Ga 4p": 0.011}}, "gap_eV": {"r²SCAN": 3.66, "HSE06": 4.795, "dielectric-dependent hybrid": 5.946, "that hybrid with spin–orbit coupling": 5.946}, "structure_before_relaxing_A": {"symbols": ["O", "O", "O", "O", "O", "O", "O", "O", "O", "O", "O", "O", "Al", "Al", "Al", "Ga", "Ga", "Ga", "Ga", "Ga"], "cell": [[14.530355, 0.0, 0.0], [0.0, 2.991, 0.0], [3.385299, 0.0, 4.632968]], "positions": [[3.248361, 0.0, 1.005354], [10.513539, 1.4955, 1.005354], [12.877612, 0.0, 1.019253], [5.612435, 1.4955, 1.019253], [8.104161, 0.0, 1.227737], [15.369338, 1.4955, 1.227737], [9.811494, 0.0, 3.405232], [2.546316, 1.4955, 3.405232], [5.038042, 0.0, 3.613715], [12.30322, 1.4955, 3.613715], [14.667293, 0.0, 3.627614], [7.402115, 1.4955, 3.627614], [4.960633, 0.0, 0.027798], [12.22581, 1.4955, 0.027798], [12.955022, 0.0, 4.60517], [5.689844, 1.4955, 4.60517], [14.525964, 0.0, 1.783693], [7.260786, 1.4955, 1.783693], [3.389691, 0.0, 2.849275], [10.654869, 1.4955, 2.849275]]}, "structure_after_relaxing_A": {"symbols": ["O", "O", "O", "O", "O", "O", "O", "O", "O", "O", "O", "O", "Al", "Al", "Al", "Ga", "Ga", "Ga", "Ga", "Ga"], "cell": [[14.530355, 0.0, 0.0], [0.0, 2.991, 0.0], [3.400521, 0.0, 4.628432]], "positions": [[3.30967, 0.0, 0.994753], [10.526318, 1.4955, 0.982603], [12.834397, -0.0, 0.978918], [5.634833, 1.4955, 0.960119], [8.169045, 0.0, 1.182758], [15.360986, 1.4955, 1.227506], [9.8053, -0.0, 3.434029], [2.484956, 1.4955, 3.448202], [5.045554, 0.0, 3.590169], [12.34493, 1.4955, 3.650314], [14.651813, -0.0, 3.663766], [7.463234, 1.4955, 3.630323], [4.983233, 0.0, 0.006579], [12.187072, 1.4955, 0.017286], [12.986384, 0.0, 4.624654], [5.713188, 1.4955, 4.613588], [14.468438, -0.0, 1.803399], [7.278857, 1.4955, 1.768512], [3.368653, -0.0, 2.856913], [10.691898, 1.4955, 2.849924]]}}, {"material": "β-Ga₂O₃", "is_an_ordered_model_of_an_alloy": false, "strains_along_the_cell_vectors_in_the_plane_percent": [-1.4, -1.58], "principal_strains_in_the_plane_percent": [-1.58, -1.4], "strain_along_the_growth_percent": 1.17, "mean_bonds_A": {"Ga–O": 1.984, "Ga–O in tetrahedra": 1.837}, "electronic_permittivity_r2scan": 3.75, "share_of_exact_exchange": 0.267, "orbitals_of_the_edges_r2scan": {"valence": {"O 2p": 0.987, "Ga 3d": 0.008}, "conduction": {"O 2s": 0.322, "O 2p": 0.009, "Ga 4s": 0.652, "Ga 4p": 0.017}}, "gap_eV": {"r²SCAN": 3.139, "HSE06": 4.302, "dielectric-dependent hybrid": 5.209, "that hybrid with spin–orbit coupling": 5.21}, "structure_before_relaxing_A": {"symbols": ["O", "O", "O", "O", "O", "O", "O", "O", "O", "O", "O", "O", "Ga", "Ga", "Ga", "Ga", "Ga", "Ga", "Ga", "Ga"], "cell": [[14.530355, 0.0, 0.0], [0.0, 2.991, 0.0], [3.457627, 0.0, 4.73315]], "positions": [[3.264056, 0.0, 1.027094], [10.529234, 1.4955, 1.027094], [12.893525, 0.0, 1.041293], [5.628347, 1.4955, 1.041293], [8.123327, 0.0, 1.254285], [15.388505, 1.4955, 1.254285], [9.864655, 0.0, 3.478865], [2.599477, 1.4955, 3.478865], [5.094457, 0.0, 3.691857], [12.359635, 1.4955, 3.691857], [14.723926, 0.0, 3.706056], [7.458748, 1.4955, 3.706056], [4.961067, 0.0, 0.028399], [12.226244, 1.4955, 0.028399], [13.026915, 0.0, 4.704751], [5.761738, 1.4955, 4.704751], [14.55381, 0.0, 1.822263], [7.288632, 1.4955, 1.822263], [3.434172, 0.0, 2.910887], [10.69935, 1.4955, 2.910887]]}, "structure_after_relaxing_A": {"symbols": ["O", "O", "O", "O", "O", "O", "O", "O", "O", "O", "O", "O", "Ga", "Ga", "Ga", "Ga", "Ga", "Ga", "Ga", "Ga"], "cell": [[14.530355, 0.0, 0.0], [0.0, 2.991, 0.0], [3.385148, 0.0, 4.745493]], "positions": [[3.241927, 0.0, 1.023039], [10.507105, 1.4955, 1.023039], [12.870599, 0.0, 1.058849], [5.605421, 1.4955, 1.058849], [8.100633, 0.0, 1.255758], [15.365811, 1.4955, 1.255758], [9.81487, 0.0, 3.489735], [2.549692, 1.4955, 3.489735], [5.044904, 0.0, 3.686644], [12.310082, 1.4955, 3.686644], [14.673576, 0.0, 3.722454], [7.408399, 1.4955, 3.722454], [4.978464, 0.0, 0.01005], [12.243641, 1.4955, 0.01005], [12.93704, 0.0, 4.735443], [5.671862, 1.4955, 4.735443], [14.509825, 0.0, 1.867754], [7.244648, 1.4955, 1.867754], [3.405678, 0.0, 2.877739], [10.670855, 1.4955, 2.877739]]}}], "superlattice": {"thicknesses_A": {"β-Al₀.₇₅Ga₁.₂₅O₃": 13.9, "β-Ga₂O₃": 14.2}, "atoms_held": [1, 4, 7, 10, 13, 16, 19, 22, 25, 28, 31, 34, 37, 40, 43, 46, 49, 52, 55, 58, 61, 64, 67, 70, 73, 76, 79, 82, 85, 88, 91, 94, 97, 100, 103, 106, 109, 112, 115, 118], "structure_before_relaxing_A": {"symbols": ["O", "O", "O", "O", "O", "O", "O", "O", "O", "O", "O", "O", "O", "O", "O", "O", "O", "O", "O", "O", "O", "O", "O", "O", "O", "O", "O", "O", "O", "O", "O", "O", "O", "O", "O", "O", "Al", "Al", "Al", "Al", "Al", "Al", "Al", "Al", "Al", "Ga", "Ga", "Ga", "Ga", "Ga", "Ga", "Ga", "Ga", "Ga", "Ga", "Ga", "Ga", "Ga", "Ga", "Ga", "O", "O", "O", "O", "O", "O", "O", "O", "O", "O", "O", "O", "O", "O", "O", "O", "O", "O", "O", "O", "O", "O", "O", "O", "O", "O", "O", "O", "O", "O", "O", "O", "O", "O", "O", "O", "Ga", "Ga", "Ga", "Ga", "Ga", "Ga", "Ga", "Ga", "Ga", "Ga", "Ga", "Ga", "Ga", "Ga", "Ga", "Ga", "Ga", "Ga", "Ga", "Ga", "Ga", "Ga", "Ga", "Ga"], "cell": [[14.530355, 0.0, 0.0], [0.0, 2.991, 0.0], [5.826652, 0.0, 28.121775]], "positions": [[3.30967, 0.0, 0.994753], [6.710191, 0.0, 5.623185], [10.110712, 0.0, 10.251617], [10.526318, 1.4955, 0.982603], [13.926839, 1.4955, 5.611035], [2.797005, 1.4955, 10.239467], [12.834397, 0.0, 0.978918], [1.704563, 0.0, 5.60735], [5.105084, 0.0, 10.235782], [5.634833, 1.4955, 0.960119], [9.035354, 1.4955, 5.588551], [12.435875, 1.4955, 10.216983], [8.169045, 0.0, 1.182758], [11.569566, 0.0, 5.81119], [14.970087, 0.0, 10.439622], [0.830631, 1.4955, 1.227506], [4.231152, 1.4955, 5.855938], [7.631673, 1.4955, 10.48437], [9.8053, 0.0, 3.434029], [13.205821, 0.0, 8.062461], [16.606342, 0.0, 12.690893], [2.484956, 1.4955, 3.448202], [5.885477, 1.4955, 8.076634], [9.285998, 1.4955, 12.705066], [5.045554, 0.0, 3.590169], [8.446075, 0.0, 8.218601], [11.846596, 0.0, 12.847033], [12.34493, 1.4955, 3.650314], [15.745451, 1.4955, 8.278746], [4.615617, 1.4955, 12.907178], [14.651813, 0.0, 3.663766], [3.521979, 0.0, 8.292198], [6.9225, 0.0, 12.92063], [7.463234, 1.4955, 3.630323], [10.863755, 1.4955, 8.258755], [14.264276, 1.4955, 12.887187], [4.983233, 0.0, 0.006579], [8.383754, 0.0, 4.635011], [11.784275, 0.0, 9.263443], [12.187072, 1.4955, 0.017286], [1.057238, 1.4955, 4.645718], [4.457759, 1.4955, 9.27415], [12.986384, 0.0, 4.624654], [16.386905, 0.0, 9.253086], [5.257071, 0.0, 13.881518], [5.713188, 1.4955, 4.613588], [9.113709, 1.4955, 9.24202], [12.51423, 1.4955, 13.870452], [14.468438, 0.0, 1.803399], [3.338604, 0.0, 6.431831], [6.739125, 0.0, 11.060263], [7.278857, 1.4955, 1.768512], [10.679378, 1.4955, 6.396944], [14.079899, 1.4955, 11.025376], [3.368653, 0.0, 2.856913], [6.769174, 0.0, 7.485345], [10.169695, 0.0, 12.113777], [10.691898, 1.4955, 2.849924], [14.092419, 1.4955, 7.478356], [2.962585, 1.4955, 12.106788], [13.44349, 0.0, 14.908335], [16.828638, 0.0, 19.653828], [5.683431, 0.0, 24.399321], [6.178313, 1.4955, 14.908335], [9.563461, 1.4955, 19.653828], [12.948609, 1.4955, 24.399321], [8.541807, 0.0, 14.944145], [11.926955, 0.0, 19.689638], [15.312103, 0.0, 24.435131], [15.806984, 1.4955, 14.944145], [4.661777, 1.4955, 19.689638], [8.046925, 1.4955, 24.435131], [3.771841, 0.0, 15.141054], [7.156989, 0.0, 19.886547], [10.542137, 0.0, 24.63204], [11.037019, 1.4955, 15.141054], [14.422167, 1.4955, 19.886547], [17.807315, 1.4955, 24.63204], [5.486078, 0.0, 17.375031], [8.871226, 0.0, 22.120524], [12.256374, 0.0, 26.866017], [12.751255, 1.4955, 17.375031], [16.136403, 1.4955, 22.120524], [19.521551, 1.4955, 26.866017], [15.246467, 0.0, 17.57194], [18.631615, 0.0, 22.317433], [7.486408, 0.0, 27.062926], [7.98129, 1.4955, 17.57194], [11.366438, 1.4955, 22.317433], [14.751586, 1.4955, 27.062926], [10.344784, 0.0, 17.60775], [13.729932, 0.0, 22.353243], [17.11508, 0.0, 27.098736], [17.609962, 1.4955, 17.60775], [6.464755, 1.4955, 22.353243], [9.849903, 1.4955, 27.098736], [15.180027, 0.0, 13.895346], [4.03482, 0.0, 18.640839], [7.419968, 0.0, 23.386332], [7.914849, 1.4955, 13.895346], [11.299997, 1.4955, 18.640839], [14.685145, 1.4955, 23.386332], [8.608248, 0.0, 18.620739], [11.993396, 0.0, 23.366232], [15.378544, 0.0, 28.111725], [15.873425, 1.4955, 18.620739], [19.258573, 1.4955, 23.366232], [8.113366, 1.4955, 28.111725], [10.181033, 0.0, 15.75305], [13.566181, 0.0, 20.498543], [16.951329, 0.0, 25.244036], [17.446211, 1.4955, 15.75305], [6.301004, 1.4955, 20.498543], [9.686152, 1.4955, 25.244036], [13.607241, 0.0, 16.763035], [16.992389, 0.0, 21.508528], [5.847182, 0.0, 26.254021], [6.342063, 1.4955, 16.763035], [9.727211, 1.4955, 21.508528], [13.112359, 1.4955, 26.254021]]}, "structure_after_relaxing_A": {"symbols": ["O", "O", "O", "O", "O", "O", "O", "O", "O", "O", "O", "O", "O", "O", "O", "O", "O", "O", "O", "O", "O", "O", "O", "O", "O", "O", "O", "O", "O", "O", "O", "O", "O", "O", "O", "O", "Al", "Al", "Al", "Al", "Al", "Al", "Al", "Al", "Al", "Ga", "Ga", "Ga", "Ga", "Ga", "Ga", "Ga", "Ga", "Ga", "Ga", "Ga", "Ga", "Ga", "Ga", "Ga", "O", "O", "O", "O", "O", "O", "O", "O", "O", "O", "O", "O", "O", "O", "O", "O", "O", "O", "O", "O", "O", "O", "O", "O", "O", "O", "O", "O", "O", "O", "O", "O", "O", "O", "O", "O", "Ga", "Ga", "Ga", "Ga", "Ga", "Ga", "Ga", "Ga", "Ga", "Ga", "Ga", "Ga", "Ga", "Ga", "Ga", "Ga", "Ga", "Ga", "Ga", "Ga", "Ga", "Ga", "Ga", "Ga"], "cell": [[14.530355, 0.0, 0.0], [0.0, 2.991, 0.0], [5.826652, 0.0, 28.121775]], "positions": [[3.301158, 0.0, 0.973898], [6.710191, 0.0, 5.623185], [10.114022, -0.0, 10.241534], [10.581142, 1.4955, 0.971439], [13.926839, 1.4955, 5.611035], [2.798874, 1.4955, 10.230042], [12.872607, -0.0, 0.942559], [1.704563, 0.0, 5.60735], [5.099578, 0.0, 10.241132], [5.614435, 1.4955, 0.937391], [9.035354, 1.4955, 5.588551], [12.430758, 1.4955, 10.21659], [8.119041, 0.0, 1.196121], [11.569566, 0.0, 5.81119], [14.970062, 0.0, 10.442994], [0.84757, 1.4955, 1.217463], [4.231152, 1.4955, 5.855938], [7.63147, 1.4955, 10.490102], [9.802373, 0.0, 3.423341], [13.205821, 0.0, 8.062461], [16.647087, -0.0, 12.671864], [2.488511, 1.4955, 3.444869], [5.885477, 1.4955, 8.076634], [9.330794, 1.4955, 12.682838], [5.044529, 0.0, 3.580606], [8.446075, 0.0, 8.218601], [11.854615, -0.0, 12.869868], [12.344165, 1.4955, 3.649001], [15.745451, 1.4955, 8.278746], [4.60329, 1.4955, 12.945098], [14.653676, -0.0, 3.658624], [3.521979, 0.0, 8.292198], [6.876688, 0.0, 12.9251], [7.456745, 1.4955, 3.63606], [10.863755, 1.4955, 8.258755], [14.226977, 1.4955, 12.884361], [4.972128, 0.0, -0.01854], [8.383754, 0.0, 4.635011], [11.783217, 0.0, 9.257035], [12.235098, 1.4955, -0.023046], [1.057238, 1.4955, 4.645718], [4.457471, 1.4955, 9.269597], [12.985838, 0.0, 4.619891], [16.386905, 0.0, 9.253086], [5.225995, 0.0, 13.920825], [5.709095, 1.4955, 4.612627], [9.113709, 1.4955, 9.24202], [12.497564, 1.4955, 13.906898], [14.487218, -0.0, 1.79325], [3.338604, 0.0, 6.431831], [6.736099, 0.0, 11.065117], [7.238215, 1.4955, 1.779101], [10.679378, 1.4955, 6.396944], [14.074681, 1.4955, 11.024807], [3.366005, 0.0, 2.837451], [6.769174, 0.0, 7.485345], [10.206301, -0.0, 12.09804], [10.694112, 1.4955, 2.839962], [14.092419, 1.4955, 7.478356], [2.98985, 1.4955, 12.089738], [13.452373, -0.0, 14.92997], [16.828638, 0.0, 19.653828], [5.680024, 0.0, 24.409335], [6.128525, 1.4955, 14.920257], [9.563461, 1.4955, 19.653828], [12.945096, 1.4955, 24.409782], [8.509389, 0.0, 14.975823], [11.926955, 0.0, 19.689638], [15.316832, -0.0, 24.431447], [15.828672, 1.4955, 14.962352], [4.661777, 1.4955, 19.689638], [8.051498, 1.4955, 24.434469], [3.819406, -0.0, 15.128685], [7.156989, 0.0, 19.886547], [10.540594, 0.0, 24.62761], [11.023141, 1.4955, 15.153142], [14.422167, 1.4955, 19.886547], [17.807552, 1.4955, 24.6277], [5.490599, -0.0, 17.386442], [8.871226, 0.0, 22.120524], [12.211499, 0.0, 26.88396], [12.749387, 1.4955, 17.379814], [16.136403, 1.4955, 22.120524], [19.477856, 1.4955, 26.887533], [15.249374, -0.0, 17.580582], [18.631615, 0.0, 22.317433], [7.478143, 0.0, 27.041537], [7.983806, 1.4955, 17.572069], [11.366438, 1.4955, 22.317433], [14.754661, 1.4955, 27.034096], [10.343941, 0.0, 17.613313], [13.729932, 0.0, 22.353243], [17.155973, -0.0, 27.095275], [17.616848, 1.4955, 17.60124], [6.464755, 1.4955, 22.353243], [9.884117, 1.4955, 27.100311], [15.188956, -0.0, 13.919609], [4.03482, 0.0, 18.640839], [7.420831, -0.0, 23.392117], [7.869938, 1.4955, 13.934446], [11.299997, 1.4955, 18.640839], [14.684388, 1.4955, 23.391584], [8.608409, -0.0, 18.624973], [11.993396, 0.0, 23.366232], [15.406828, -0.0, 28.075711], [15.877992, 1.4955, 18.622612], [19.258573, 1.4955, 23.366232], [8.130426, 1.4955, 28.076443], [10.163989, 0.0, 15.763544], [13.566181, 0.0, 20.498543], [16.954105, -0.0, 25.240924], [17.484501, 1.4955, 15.742333], [6.301004, 1.4955, 20.498543], [9.690526, 1.4955, 25.243743], [13.610667, -0.0, 16.783289], [16.992389, 0.0, 21.508528], [5.811428, 0.0, 26.269838], [6.341063, 1.4955, 16.772046], [9.727211, 1.4955, 21.508528], [13.082521, 1.4955, 26.272362]]}}, "run_times": ["r²SCAN relaxation of a strained layer in the DFT code, 2 runs (20 atoms): 29 to 56 s each on 16 vCPUs (AMD EPYC, Intel Xeon).", "r²SCAN bands and permittivity of a strained layer in the DFT code, 2 runs (20 atoms): 46 to 48 s each on 16 vCPUs (AMD EPYC).", "r²SCAN, HSE06, dielectric-dependent hybrid and spin–orbit levels of a strained layer in the DFT code, 2 runs (20 atoms): 56 to 89 s each on 16 vCPUs (AMD EPYC).", "r²SCAN relaxation of the superlattice (120 atoms): 62 s on 16 vCPUs (AMD EPYC)."]}